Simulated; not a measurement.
{"material": "RuSb on GaN(0001)", "family": "contacts to nitride semiconductors", "design": {"semiconductor": "GaN", "face": "(0001)", "contact": "RuSb"}, "name": "RuSb on GaN(0001)", "semiconductor": "GaN", "semiconductor_face": "(0001)", "contact": "RuSb", "contact_structure": "relaxed from COD 9009912", "contact_space_group": "Pnma", "spin": "none, so any magnetic order is left out", "terminating_element": null, "segregated_element": null, "method": "Periodic cells of alternating semiconductor and contact, each with two interfaces and its own orientation of the contact, which takes the strain. The learned potential PET-MAD chose each cell's endings and arrangement. Our DFT code then relaxed all but the semiconductor's middle in r²SCAN (PAW, 480 eV). A barrier joins r²SCAN's Fermi level to the bulk's HSE06 band edges through the electrostatic potential in that middle, with spin–orbit coupling in the valence edge. It is the named face's, and the interface energy is the mean of that face's and the opposite one's. The interface energy is against the bulk semiconductor and the strained contact, whose strain energy is the learned potential's, at the chemical potentials given, which are in the middle of any range that is left free, and against the pure element for any added atoms. That with no reservoir has each cell at the potentials that favour it least, of those that the two crystals allow. A relaxation has settled once its forces are under 0.12 eV/Å and the next step promises under 0.03 eV, or once they are under 0.35 eV/Å and two steps have gained under 0.03 eV.", "check_against_measurements": {"summary": "This method failed its comparison with measurements on such contacts. Against published electron barriers of 13 contacts on GaN and AlN, it was 1.16 eV off (root mean square), though studies of n-type and p-type layers differ by more than that among themselves. Within one study, the difference between two contacts was 1.00 eV off, which is worse than the 0.42 eV of predicting none. AlGaN₂, BN, most compounds and interface energies are unchecked. That comparison came before the search was made to favour stoichiometric faces, and a rerun of most of its cases was still worse than predicting none. The calculated gaps of GaN and AlN are 3.15 and 5.61 eV, against a measured 3.43 (Liu et al., MRS Proceedings) and 6.02 (Physical Review B 82, 075208, 2010). So these values are this method's, and aren't known to be a real contact's.", "properties": {}}, "notes": ["with one cell, the barrier is that of the arrangement found, and another search could give a different one", "on this polar face the barrier is rough, as the potential's slope in the semiconductor's middle is followed in a straight line to the face", "every interface is clean and at 0 K; the search lets the outer 3 to 4 Å of each crystal mix, which for a reactive metal can take up most or all of the contact, as that may be only 11 Å thick", "the search is short and can miss the lowest arrangement, and the barriers have no image lowering or band bending", "the k-mesh is shifted to leave out the zone's centre, so states at a band's very edge aren't sampled; a negative barrier means that the Fermi level lies in the band, and its size is rough", "VASP supplied the band edges' small steps from the k-mesh to the true extrema, and the spin–orbit shift", "in choosing the cells, any more or less N than a stoichiometric face has was priced at whichever end of the semiconductor's range of chemical potentials favours it least", "the search could add or remove outer atoms, so the element that meets the contact needn't be the one that usually ends this face"], "caution": "Some of these results are doubtful; see the notes after them.", "electron_barrier_eV": 0.06, "hole_barrier_eV": 3.09, "hse06_band_gap_eV": 3.15, "interface_energy_J_per_m2": 1.67, "interface_energy_with_no_reservoir_J_per_m2": 1.77, "values_are": "means over the cells", "cells_without_a_result": 0, "barrier_standard_error_eV": 0.27, "barrier_standard_error_is": "from the 0.27 eV by which such a contact's cells usually scatter", "chemical_potentials_against_the_elements_eV": {"Ga": -0.65, "N": -0.65, "Ru": -0.15, "Sb": -0.15}, "cells": [{"contact_face": "(100)", "contact_strains_percent": [-3.4, -3.6], "area_angstrom2": 70.4, "formula": "Ga72N72Ru30Sb36", "electron_barrier_eV": 0.06, "hole_barrier_eV": 3.09, "interface_energy_J_per_m2": 1.67, "rough_electron_barrier_at_the_opposite_face_eV": 1.48, "k_mesh": [4, 2, 1], "largest_force_eV_per_angstrom": 0.114, "relaxation_settled": true, "thickest_mixed_layer_angstrom": 0.0, "contact_atoms": 66, "contact_atoms_over_3.6_angstrom_from_the_semiconductors": 54, "structure_from_the_learned_potential": {"lattice_angstrom": [[6.377, 0.0, 0.0], [0.0, 11.045, 0.0], [-1.71, -3.344, 41.486]], "species": ["Sb", "Sb", "Sb", "Ru", "Ru", "Ru", "Ru", "Ru", "Ru", "Sb", "Sb", "Sb", "Sb", "Sb", "Sb", "N", "N", "N", "N", "N", "N", "N", "N", "Ga", "Ga", "Ga", "Ga", "Ga", "Ga", "Ga", "Ga", "N", "N", "N", "N", "N", "N", "N", "N", "Ga", "Ga", "Ga", "Ga", "Ga", "Ga", "Ga", "Ga", "N", "N", "N", "N", "N", "N", "N", "N", "Ga", "Ga", "Ga", "Ga", "Ga", "Ga", "Ga", "Ga", "N", "N", "N", "N", "N", "N", "N", "N", "Ga", "Ga", "Ga", "Ga", "Ga", "Ga", "Ga", "Ga", "N", "N", "N", "N", "N", "N", "N", "N", "Ga", "Ga", "Ga", "Ga", "Ga", "Ga", "Ga", "Ga", "N", "N", "N", "N", "N", "N", "N", "N", "Ga", "Ga", "Ga", "Ga", "Ga", "Ga", "Ga", "Ga", "N", "N", "N", "N", "N", "N", "N", "N", "Ga", "Ga", "Ga", "Ga", "Ga", "Ga", "Ga", "Ga", "N", "N", "N", "N", "N", "N", "N", "N", "Ga", "Ga", "Ga", "Ga", "Ga", "Ga", "Ga", "Ga", "N", "N", "Ga", "N", "N", "N", "Ga", "N", "N", "N", "Ga", "Ga", "Ga", "Ga", "Ga", "Ga", "Sb", "Sb", "Sb", "Sb", "Sb", "Sb", "Ru", "Ru", "Ru", "Ru", "Ru", "Ru", "Sb", "Sb", "Sb", "Sb", "Sb", "Sb", "Ru", "Ru", "Ru", "Ru", "Ru", "Ru", "Sb", "Sb", "Sb", "Sb", "Sb", "Sb", "Ru", "Ru", "Ru", "Ru", "Ru", "Ru", "Sb", "Sb", "Sb", "Sb", "Sb", "Sb", "Ru", "Ru", "Ru", "Ru", "Ru", "Ru", "Sb", "Sb", "Sb"], "cartesian_positions_angstrom": [[1.518, 9.75, -15.554], [1.379, 6.191, -15.598], [1.351, 2.292, -15.539], [3.787, 2.322, -14.432], [3.849, 9.58, -14.28], [6.359, 4.246, -14.388], [3.804, 6.341, -14.357], [6.371, 8.073, -14.222], [6.372, 0.405, -14.187], [2.487, 4.304, -13.343], [2.542, 0.45, -13.042], [2.251, 7.993, -12.96], [5.758, 6.027, -12.722], [5.587, 2.464, -12.7], [5.591, 9.694, -12.402], [1.741, 8.258, -10.795], [6.296, 5.63, -10.722], [3.091, 11.115, -10.771], [4.87, 2.711, -10.709], [1.543, 2.766, -10.689], [4.869, 8.426, -10.656], [3.177, 5.472, -10.681], [6.266, 10.889, -10.6], [1.585, 4.587, -10.125], [1.585, 10.106, -10.085], [3.137, 1.9, -10.127], [3.299, 7.298, -10.106], [0.068, 7.454, -10.041], [4.735, 4.585, -10.067], [0.074, 1.766, -10.008], [4.63, 10.187, -9.86], [0.033, 7.385, -8.106], [3.227, 7.364, -8.131], [1.572, 4.617, -8.13], [3.197, 1.851, -8.136], [1.597, 10.114, -8.119], [4.798, 4.586, -8.117], [0.005, 1.806, -8.071], [4.734, 10.142, -7.975], [3.184, 5.513, -7.5], [0.004, 11.029, -7.431], [1.598, 2.778, -7.488], [6.38, 5.525, -7.472], [1.638, 8.28, -7.461], [4.794, 8.272, -7.438], [3.143, 0.042, -7.418], [4.787, 2.75, -7.466], [0.003, -0.006, -5.491], [3.173, 11.057, -5.483], [1.595, 2.766, -5.524], [6.376, 5.526, -5.518], [4.784, 2.76, -5.513], [3.189, 5.52, -5.533], [1.607, 8.282, -5.512], [4.79, 8.278, -5.496], [4.777, 10.125, -4.867], [1.592, 10.119, -4.855], [6.382, 1.845, -4.872], [4.782, 4.604, -4.877], [3.185, 1.856, -4.863], [1.596, 4.605, -4.878], [6.386, 7.361, -4.867], [3.196, 7.352, -4.868], [4.783, 10.125, -2.917], [1.594, 10.125, -2.917], [6.377, 1.841, -2.917], [4.783, 4.602, -2.917], [3.188, 1.841, -2.917], [1.594, 4.602, -2.917], [6.377, 7.363, -2.917], [3.188, 7.363, -2.917], [0.0, 0.0, -2.277], [3.188, 11.045, -2.277], [1.594, 2.761, -2.277], [6.377, 5.522, -2.277], [4.783, 2.761, -2.277], [3.188, 5.522, -2.277], [1.594, 8.284, -2.277], [4.783, 8.284, -2.277], [0.0, 0.0, -0.32], [3.188, 11.045, -0.32], [1.594, 2.761, -0.32], [6.377, 5.522, -0.32], [4.783, 2.761, -0.32], [3.188, 5.522, -0.32], [1.594, 8.284, -0.32], [4.783, 8.284, -0.32], [4.783, 10.125, 0.32], [1.594, 10.125, 0.32], [6.377, 1.841, 0.32], [4.783, 4.602, 0.32], [3.188, 1.841, 0.32], [1.594, 4.602, 0.32], [6.377, 7.363, 0.32], [3.188, 7.363, 0.32], [4.783, 10.125, 2.277], [1.594, 10.125, 2.277], [6.377, 1.841, 2.277], [4.783, 4.602, 2.277], [3.188, 1.841, 2.277], [1.594, 4.602, 2.277], [6.377, 7.363, 2.277], [3.188, 7.363, 2.277], [0.0, 0.0, 2.917], [3.188, 11.045, 2.917], [1.594, 2.761, 2.917], [6.377, 5.522, 2.917], [4.783, 2.761, 2.917], [3.188, 5.522, 2.917], [1.594, 8.284, 2.917], [4.783, 8.284, 2.917], [0.004, 0.002, 4.886], [3.19, 11.038, 4.893], [1.594, 2.757, 4.884], [6.373, 5.519, 4.878], [4.778, 2.757, 4.882], [3.185, 5.527, 4.886], [1.587, 8.286, 4.889], [4.785, 8.285, 4.878], [4.793, 10.121, 5.499], [1.592, 10.126, 5.509], [6.374, 1.844, 5.498], [4.78, 4.598, 5.49], [3.187, 1.837, 5.502], [1.588, 4.6, 5.492], [6.37, 7.356, 5.495], [3.19, 7.375, 5.491], [6.361, 7.34, 7.47], [4.814, 10.117, 7.477], [1.585, 4.598, 7.464], [-0.01, 1.852, 7.473], [3.19, 7.398, 7.463], [3.184, 1.825, 7.484], [4.773, 4.594, 7.463], [1.589, 10.128, 7.51], [3.181, 5.546, 8.015], [1.566, 8.262, 8.059], [-0.014, 5.504, 8.087], [4.771, 2.761, 8.086], [3.224, -0.022, 8.065], [6.37, 0.033, 8.1], [4.798, 8.286, 8.111], [1.588, 2.758, 8.078], [3.165, 5.593, 9.954], [1.518, 8.268, 10.062], [4.683, 4.602, 10.668], [-0.036, 5.464, 10.09], [3.261, 10.964, 10.064], [4.82, 8.284, 10.1], [1.605, 10.123, 10.452], [1.592, 2.758, 10.056], [4.742, 2.753, 10.075], [6.402, 0.076, 10.126], [3.174, 7.406, 10.64], [3.165, 1.784, 10.655], [1.618, 4.61, 10.629], [6.341, 7.282, 10.804], [4.886, 10.096, 10.84], [6.365, 1.94, 10.804], [2.88, 8.074, 13.184], [2.806, 1.082, 13.173], [2.949, 4.564, 13.002], [6.195, 6.463, 13.554], [5.807, 10.059, 13.586], [6.157, 2.762, 13.55], [2.077, 10.083, 14.647], [4.735, 4.659, 14.908], [2.18, 6.218, 14.874], [2.167, 2.955, 14.858], [4.68, 8.061, 14.957], [4.661, 1.042, 14.898], [0.732, 0.947, 15.955], [0.656, 4.576, 16.224], [0.759, 8.218, 16.039], [3.91, 10.111, 16.554], [3.916, 2.743, 16.8], [3.941, 6.397, 16.885], [1.509, 10.188, 17.779], [1.454, 2.604, 17.92], [1.457, 6.464, 17.937], [5.335, 0.808, 17.944], [5.285, 4.512, 18.086], [5.333, 8.412, 17.969], [2.963, 0.85, 19.135], [2.77, 4.524, 19.181], [2.89, 8.355, 19.085], [6.173, 10.132, 19.78], [6.05, 2.626, 19.851], [5.977, 6.496, 19.789], [2.156, 10.144, 20.99], [2.138, 2.582, 20.979], [2.1, 6.525, 20.879], [4.688, 0.758, 21.111], [4.65, 4.546, 21.002], [4.65, 8.415, 21.042], [0.723, 0.857, 22.34], [0.761, 4.582, 22.064], [0.698, 8.283, 22.185], [3.917, 10.061, 23.001], [3.963, 2.746, 22.86], [3.896, 6.437, 22.724], [1.464, 9.976, 24.071], [1.473, 2.872, 24.002], [1.504, 6.393, 23.952], [5.293, 0.913, 24.185], [5.355, 4.708, 24.053], [5.32, 8.108, 24.126], [2.758, 0.951, 25.248], [2.966, 4.629, 25.197], [2.907, 8.138, 25.316]]}, "structure_relaxed_in_r2scan": {"lattice_angstrom": [[6.377, 0.0, 0.0], [0.0, 11.045, 0.0], [-1.836, -3.309, 41.435]], "species": ["Sb", "Sb", "Sb", "Ru", "Ru", "Ru", "Ru", "Ru", "Ru", "Sb", "Sb", "Sb", "Sb", "Sb", "Sb", "N", "N", "N", "N", "N", "N", "N", "N", "Ga", "Ga", "Ga", "Ga", "Ga", "Ga", "Ga", "Ga", "N", "N", "N", "N", "N", "N", "N", "N", "Ga", "Ga", "Ga", "Ga", "Ga", "Ga", "Ga", "Ga", "N", "N", "N", "N", "N", "N", "N", "N", "Ga", "Ga", "Ga", "Ga", "Ga", "Ga", "Ga", "Ga", "N", "N", "N", "N", "N", "N", "N", "N", "Ga", "Ga", "Ga", "Ga", "Ga", "Ga", "Ga", "Ga", "N", "N", "N", "N", "N", "N", "N", "N", "Ga", "Ga", "Ga", "Ga", "Ga", "Ga", "Ga", "Ga", "N", "N", "N", "N", "N", "N", "N", "N", "Ga", "Ga", "Ga", "Ga", "Ga", "Ga", "Ga", "Ga", "N", "N", "N", "N", "N", "N", "N", "N", "Ga", "Ga", "Ga", "Ga", "Ga", "Ga", "Ga", "Ga", "N", "N", "N", "N", "N", "N", "N", "N", "Ga", "Ga", "Ga", "Ga", "Ga", "Ga", "Ga", "Ga", "N", "N", "Ga", "N", "N", "N", "Ga", "N", "N", "N", "Ga", "Ga", "Ga", "Ga", "Ga", "Ga", "Sb", "Sb", "Sb", "Sb", "Sb", "Sb", "Ru", "Ru", "Ru", "Ru", "Ru", "Ru", "Sb", "Sb", "Sb", "Sb", "Sb", "Sb", "Ru", "Ru", "Ru", "Ru", "Ru", "Ru", "Sb", "Sb", "Sb", "Sb", "Sb", "Sb", "Ru", "Ru", "Ru", "Ru", "Ru", "Ru", "Sb", "Sb", "Sb", "Sb", "Sb", "Sb", "Ru", "Ru", "Ru", "Ru", "Ru", "Ru", "Sb", "Sb", "Sb"], "cartesian_positions_angstrom": [[1.452, 9.738, -15.547], [1.347, 6.155, -15.595], [1.33, 2.278, -15.609], [3.721, 2.216, -14.424], [3.802, 9.674, -14.283], [6.381, 4.18, -14.374], [3.752, 6.309, -14.314], [6.363, 8.006, -14.208], [6.37, 0.489, -14.186], [2.478, 4.242, -13.408], [2.455, 0.444, -13.018], [2.251, 8.001, -12.986], [5.754, 5.984, -12.74], [5.504, 2.457, -12.697], [5.588, 9.695, -12.443], [1.729, 8.262, -10.785], [6.287, 5.624, -10.723], [3.07, 11.125, -10.746], [4.865, 2.713, -10.693], [1.55, 2.774, -10.663], [4.861, 8.423, -10.66], [3.175, 5.473, -10.64], [6.255, 10.895, -10.615], [1.574, 4.6, -10.128], [1.57, 10.102, -10.085], [3.136, 1.903, -10.11], [3.288, 7.306, -10.114], [0.062, 7.455, -10.057], [4.735, 4.589, -10.057], [0.074, 1.762, -10.02], [4.616, 10.188, -9.884], [0.029, 7.385, -8.106], [3.224, 7.364, -8.124], [1.564, 4.616, -8.118], [3.196, 1.851, -8.114], [1.589, 10.112, -8.11], [4.798, 4.58, -8.098], [0.004, 1.802, -8.073], [4.727, 10.141, -7.988], [3.181, 5.512, -7.512], [-0.005, 11.024, -7.441], [1.593, 2.778, -7.494], [6.376, 5.528, -7.473], [1.633, 8.278, -7.466], [4.791, 8.274, -7.45], [3.14, 0.035, -7.422], [4.789, 2.746, -7.463], [-0.001, -0.007, -5.49], [3.171, 11.057, -5.479], [1.593, 2.768, -5.519], [6.373, 5.53, -5.51], [4.784, 2.76, -5.502], [3.188, 5.521, -5.529], [1.605, 8.282, -5.507], [4.789, 8.281, -5.496], [4.774, 10.126, -4.875], [1.589, 10.12, -4.864], [6.381, 1.843, -4.878], [4.78, 4.605, -4.884], [3.182, 1.855, -4.871], [1.594, 4.607, -4.886], [6.384, 7.363, -4.874], [3.194, 7.353, -4.877], [4.783, 10.125, -2.917], [1.594, 10.125, -2.917], [6.377, 1.841, -2.917], [4.783, 4.602, -2.917], [3.188, 1.841, -2.917], [1.594, 4.602, -2.917], [6.377, 7.363, -2.917], [3.188, 7.363, -2.917], [0.0, 0.0, -2.277], [3.188, 11.045, -2.277], [1.594, 2.761, -2.277], [6.377, 5.522, -2.277], [4.783, 2.761, -2.277], [3.188, 5.522, -2.277], [1.594, 8.284, -2.277], [4.783, 8.284, -2.277], [0.0, 0.0, -0.32], [3.188, 11.045, -0.32], [1.594, 2.761, -0.32], [6.377, 5.522, -0.32], [4.783, 2.761, -0.32], [3.188, 5.522, -0.32], [1.594, 8.284, -0.32], [4.783, 8.284, -0.32], [4.783, 10.125, 0.32], [1.594, 10.125, 0.32], [6.377, 1.841, 0.32], [4.783, 4.602, 0.32], [3.188, 1.841, 0.32], [1.594, 4.602, 0.32], [6.377, 7.363, 0.32], [3.188, 7.363, 0.32], [4.783, 10.125, 2.277], [1.594, 10.125, 2.277], [6.377, 1.841, 2.277], [4.783, 4.602, 2.277], [3.188, 1.841, 2.277], [1.594, 4.602, 2.277], [6.377, 7.363, 2.277], [3.188, 7.363, 2.277], [0.0, 0.0, 2.917], [3.188, 11.045, 2.917], [1.594, 2.761, 2.917], [6.377, 5.522, 2.917], [4.783, 2.761, 2.917], [3.188, 5.522, 2.917], [1.594, 8.284, 2.917], [4.783, 8.284, 2.917], [0.012, 0.003, 4.877], [3.198, 11.041, 4.884], [1.6, 2.761, 4.879], [6.385, 5.518, 4.875], [4.785, 2.761, 4.878], [3.198, 5.528, 4.881], [1.597, 8.288, 4.882], [4.791, 8.285, 4.875], [4.801, 10.124, 5.503], [1.6, 10.128, 5.515], [6.381, 1.842, 5.501], [4.792, 4.601, 5.501], [3.193, 1.836, 5.506], [1.604, 4.602, 5.5], [6.38, 7.359, 5.498], [3.197, 7.375, 5.505], [6.38, 7.347, 7.454], [4.829, 10.12, 7.461], [1.615, 4.601, 7.462], [0.0, 1.846, 7.46], [3.199, 7.389, 7.468], [3.195, 1.82, 7.471], [4.8, 4.596, 7.467], [1.604, 10.128, 7.489], [3.208, 5.543, 8.055], [1.577, 8.271, 8.088], [0.023, 5.516, 8.091], [4.782, 2.75, 8.09], [3.237, -0.03, 8.089], [6.389, 0.027, 8.126], [4.814, 8.29, 8.12], [1.597, 2.753, 8.091], [3.22, 5.569, 10.016], [1.54, 8.27, 10.059], [4.784, 4.599, 10.571], [0.034, 5.484, 10.072], [3.278, 10.972, 10.058], [4.83, 8.283, 10.07], [1.628, 10.126, 10.525], [1.597, 2.762, 10.034], [4.753, 2.753, 10.068], [6.424, 0.074, 10.116], [3.202, 7.416, 10.662], [3.163, 1.792, 10.672], [1.657, 4.586, 10.683], [6.346, 7.305, 10.849], [4.905, 10.093, 10.867], [6.379, 1.931, 10.852], [2.814, 8.104, 13.143], [2.69, 1.077, 13.133], [2.52, 4.587, 13.181], [6.036, 6.545, 13.544], [5.688, 10.065, 13.583], [5.992, 2.702, 13.532], [1.92, 10.082, 14.594], [4.58, 4.654, 14.735], [1.985, 6.439, 14.894], [1.963, 2.775, 14.886], [4.531, 8.121, 14.962], [4.499, 0.996, 14.879], [0.519, 0.887, 15.962], [0.549, 4.598, 16.11], [0.555, 8.297, 16.08], [3.708, 10.127, 16.583], [3.767, 2.744, 16.763], [3.79, 6.404, 16.842], [1.328, 10.222, 17.8], [1.306, 2.612, 17.854], [1.303, 6.453, 17.899], [5.179, 0.819, 17.937], [5.166, 4.516, 17.977], [5.169, 8.431, 17.979], [2.821, 0.874, 19.135], [2.66, 4.536, 19.115], [2.719, 8.352, 19.078], [6.021, 10.156, 19.793], [5.935, 2.655, 19.795], [5.836, 6.482, 19.761], [2.001, 10.162, 20.97], [1.992, 2.634, 20.933], [1.949, 6.494, 20.86], [4.542, 0.827, 21.093], [4.503, 4.527, 20.955], [4.499, 8.412, 21.01], [0.582, 0.898, 22.3], [0.571, 4.592, 22.054], [0.555, 8.28, 22.142], [3.763, 10.088, 22.941], [3.77, 2.769, 22.843], [3.737, 6.427, 22.701], [1.331, 9.998, 24.032], [1.319, 2.92, 23.993], [1.335, 6.381, 23.938], [5.141, 0.939, 24.128], [5.181, 4.683, 24.035], [5.179, 8.131, 24.075], [2.627, 0.958, 25.215], [2.811, 4.653, 25.204], [2.783, 8.159, 25.228]]}}], "notes_on_the_results": {"notes": ["at electron barriers under 0.29 eV the Fermi level is inside r²SCAN's own conduction band, whose electrons may hold the barrier up", "the search could add or remove atoms at the chemical potentials given, as if from a reservoir, and the interface energy includes what that gained; had the two crystals been their only source, with pure elements left over, the same cells would give 1.77 J/m², or less if those elements reacted in turn"]}, "run_times": ["structure search with the learned potential PET-MAD, 2 runs (101 to 210 atoms): 619 to 1,268 s each on 16 vCPUs (AMD EPYC).", "r²SCAN relaxation in our DFT code (210 atoms): 583 s on 16 vCPUs (AMD EPYC).", "r²SCAN single point in our DFT code (210 atoms): 2,268 s on 16 vCPUs (Intel Xeon)."]}